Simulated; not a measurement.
{"material": "amorphous SiO₂/largely crystalline HfO₂ with an oxide layer of 50% Tb and 50% W", "family": "dipole layers between amorphous silica and largely crystalline hafnia", "design": {"dopant": "W", "codopant": "Tb", "share": 50}, "added_cations_1e14_per_cm2": {"Tb": 3.63, "W": 3.63}, "method": "Learned potentials made this structure. NEP89 quenched the two films, and PET-MAD relaxed them, and then, with every mass set to 25 u, melted the middle of the stack at 5000 K, held it at 3200 K for 4.5 ps, cooled it to 1400 K in 9 ps and then to 100 K, and relaxed it. r²SCAN in our DFT code at 500 eV (PAW, Γ point, dipole correction) then relaxed it for up to 12 steps, towards 0.12 eV/Å. Atoms tagged 0 stayed where the potentials put them, and those tagged 2 moved as one body. The undoped stacks' and crystalline oxides' values were calculated beforehand in our DFT code, with the same PAW files. A threshold shift is the vacuum step of a blank, which is the same stack with a layer of HfO₂, less this stack's. The learned potential is poor for open 4f shells, so it melted Y in place of Tb, and only the DFT relaxation tells the two apart. There Tb is trivalent, with its 4f electrons held in the core, so their levels are left out of the gap.", "check_against_measurements": "This method missed its check: for six elements, differences between mean shifts were 0.32 V off, where 0.25 was allowed and predicting no change gives 0.44. That supports a large change's direction, and not its size. The other quantities are unchecked. No measured shift was compared for Tb. No measured shift was compared for W.", "limits": "There is no silicon channel, gate metal or fixed charge, and the layer was put at the interface by hand. The potentials have no explicit long-range electrostatics. PET-MAD's energies favour large dipoles more than r²SCAN's do, so it probably exaggerates differences between layers. The slab's free faces can set its gap. The melt's height is fixed by an assumed volume for each oxide, which the added thickness mostly repeats.", "note": "This is one small glass. Its step scatters from glass to glass by 0.6 to 1.2 V, depending on the layer, so only the mean of many is a prediction. A state's shares are as our DFT code divides it among the atoms, and another division would give other shares.", "caution": "Some of these results are doubtful; see the notes after them.", "zero_of_the_shifts": "The blank only adds HfO₂ to HfO₂, which should shift nothing, yet its vacuum step lies 0.26 ± 0.05 V from that of the stack with no layer, for an unknown cause. So the zero of these shifts is unsure by about that much, and those from the blank were mostly more negative than the measured ones. This layer's mean shift is negative from the blank and positive from the stack with no layer, so the calculation doesn't show which way it moves a threshold.", "threshold_shift_of_all_cells_V": {"mean": -0.208, "standard_error": 0.063, "cells": 125, "mean_from_the_stack_with_no_layer": 0.048}, "r2SCAN": {"vacuum_step_hafnia_less_silica_eV": -1.069, "slab_gap_eV": 2.378, "highest_filled_state_shares": {"O": 0.94, "Si": 0.0, "Hf": 0.04, "W": 0.0, "Tb": 0.02}, "lowest_empty_state_shares": {"O": 0.4, "Si": 0.01, "Hf": 0.01, "W": 0.57, "Tb": 0.0}, "threshold_shift_V": 0.103, "largest_force_left_eV_per_angstrom": 0.055, "dopants": {"Tb": {"effective_coordination_number": 5.71, "oxygen_bond_angstrom": 2.296, "share_of_its_oxygens_on_Si": 0.21, "share_of_its_oxygens_on_Hf": 0.63}, "W": {"effective_coordination_number": 4.87, "oxygen_bond_angstrom": 1.854, "share_of_its_oxygens_on_Si": 0.48, "share_of_its_oxygens_on_Hf": 0.43}}, "Si_O_Si_bridges": 40, "oxygens_on_one_Si": 16, "O_O_bonds": 0}, "HSE06_on_that_structure": {"vacuum_step_hafnia_less_silica_eV": -1.138, "slab_gap_eV": 3.406}, "structure_from_the_learned_potentials": {"cell_angstrom": [10.5, 10.5, 30.0], "elements": "O Si Si Si O O O Si O O O O O O O Si O O Si Si O O Si O O Si O O Si O Si O Si O Si O O O Si O O O O O Si Si O O O Si O O O O Si O O Si O O O O O Si O Si O Si Si Si O O O O Hf O O O Hf Hf O Hf O Hf Hf O O Hf O O O O Hf O O O O Hf Hf O O O Hf O O Hf O O O O Hf O Hf Hf O O Hf Hf Hf O O O O O O O O O Hf O O Hf Hf Hf Hf O O O O Hf O O O O O O O W O O W Tb O Tb O W Tb Tb O O O O O W O O O O O O", "tags": "00010101100101010011101101110001011110000001000010010101011110101100010112121211111222221212111212222222112122211212121121221211112122121122211111111111111111111111111111", "positions_angstrom": [[7.743, 0.365, 5.659], [9.655, 6.299, 8.278], [7.18, 1.645, 6.534], [9.148, 7.025, 11.402], [1.966, 5.513, 5.861], [2.383, 3.4, 9.75], [10.245, 7.582, 7.493], [1.99, 9.817, 10.364], [2.617, 0.819, 10.623], [6.762, 8.245, 5.465], [7.498, 1.3, 8.112], [0.324, 2.086, 10.978], [8.402, 5.485, 7.627], [6.842, 9.676, 13.046], [0.429, 5.288, 8.199], [10.415, 0.688, 11.75], [3.124, 0.401, 6.885], [3.268, 7.054, 7.623], [0.643, 7.528, 13.749], [2.436, 5.266, 12.853], [5.839, 5.448, 11.952], [9.973, 4.476, 5.908], [4.625, 6.309, 11.354], [4.602, 7.627, 12.361], [5.882, 6.712, 7.452], [0.546, 4.072, 14.368], [8.273, 8.348, 11.362], [7.032, 10.208, 10.254], [1.796, 0.036, 7.755], [5.55, 1.588, 6.335], [4.544, 6.226, 8.21], [0.421, 9.946, 10.789], [3.195, 3.532, 8.302], [9.413, 6.594, 9.86], [9.342, 0.472, 16.178], [0.471, 0.446, 16.243], [8.489, 0.994, 17.451], [1.057, 1.199, 8.65], [6.973, 10.341, 8.661], [4.412, 6.795, 5.325], [4.245, 4.676, 7.828], [9.366, 8.758, 5.473], [4.045, 2.17, 8.411], [3.198, 5.537, 11.468], [7.913, 9.271, 6.054], [8.308, 4.665, 6.23], [7.144, 5.593, 5.426], [2.264, 9.379, 8.801], [1.357, 2.691, 14.697], [2.872, 6.86, 6.046], [5.365, 10.351, 8.303], [4.789, 6.553, 9.776], [7.734, 9.245, 7.702], [1.48, 8.957, 14.013], [6.051, 6.814, 5.84], [3.432, 4.444, 13.806], [7.751, 3.126, 6.204], [7.696, 9.821, 11.703], [0.676, 0.714, 13.162], [3.16, 10.447, 16.559], [6.75, 6.439, 14.377], [1.903, 3.441, 7.29], [10.472, 7.388, 12.284], [0.908, 4.65, 6.767], [0.964, 4.577, 12.853], [7.015, 5.521, 13.069], [0.64, 10.018, 6.784], [0.274, 8.526, 6.293], [4.538, 0.976, 7.453], [1.616, 1.98, 9.995], [1.712, 7.989, 5.655], [8.837, 0.472, 11.936], [8.94, 1.528, 14.962], [2.284, 5.704, 22.854], [10.004, 2.346, 20.591], [10.257, 2.209, 22.647], [3.695, 7.517, 20.763], [2.285, 9.205, 22.856], [4.972, 2.023, 20.502], [5.02, 5.762, 20.511], [3.725, 0.329, 20.657], [9.946, 5.741, 20.432], [1.474, 4.982, 15.378], [3.75, 9.203, 24.254], [6.415, 0.46, 23.152], [7.53, 2.211, 22.855], [5.002, 5.709, 22.67], [6.415, 7.458, 23.152], [8.892, 0.635, 20.397], [5.045, 0.457, 24.626], [7.089, 3.944, 13.615], [7.861, 3.96, 24.671], [10.072, 9.223, 20.513], [5.724, 3.884, 20.95], [0.993, 3.992, 21.01], [7.527, 9.21, 22.857], [0.874, 0.402, 20.997], [3.75, 2.203, 24.254], [9.007, 2.208, 24.235], [10.299, 7.459, 24.601], [7.859, 0.461, 24.67], [10.256, 5.708, 22.647], [3.749, 5.703, 24.252], [5.002, 9.209, 22.671], [8.869, 7.505, 20.857], [1.806, 0.715, 14.759], [2.602, 7.453, 24.67], [0.92, 9.018, 18.996], [2.602, 3.954, 24.67], [5.046, 7.455, 24.627], [1.17, 0.454, 23.135], [3.9, 8.245, 14.926], [2.209, 7.351, 19.405], [1.17, 3.953, 23.132], [6.288, 0.465, 20.941], [2.602, 0.453, 24.675], [5.038, 1.061, 16.565], [9.007, 5.707, 24.234], [1.968, 3.97, 19.177], [3.411, 5.452, 19.364], [10.301, 3.955, 24.603], [0.932, 7.45, 20.992], [10.298, 0.458, 24.602], [5.046, 3.957, 24.628], [6.28, 5.864, 18.955], [5.003, 2.21, 22.671], [5.702, 1.424, 18.464], [3.588, 9.036, 18.708], [4.854, 9.182, 20.539], [6.213, 7.446, 21.018], [2.285, 2.202, 22.856], [7.517, 7.474, 19.278], [1.17, 7.454, 23.132], [9.006, 9.208, 24.235], [7.48, 0.252, 19.028], [7.529, 5.709, 22.855], [3.34, 2.563, 19.551], [9.077, 6.327, 18.654], [7.86, 7.458, 24.669], [6.415, 3.959, 23.153], [10.255, 9.208, 22.647], [0.686, 2.293, 19.002], [6.258, 9.14, 19.065], [8.948, 3.986, 20.426], [4.838, 7.261, 17.141], [9.481, 4.004, 14.572], [5.618, 9.755, 16.3], [3.68, 8.537, 16.825], [7.606, 7.465, 16.921], [10.249, 7.134, 14.975], [7.841, 3.014, 15.017], [7.009, 8.652, 14.97], [8.894, 9.486, 15.749], [6.393, 5.712, 16.75], [2.151, 6.8, 13.446], [3.049, 3.811, 15.617], [9.81, 7.754, 17.046], [2.101, 0.522, 19.179], [2.613, 8.783, 11.431], [8.796, 9.124, 18.818], [3.603, 2.038, 15.341], [3.51, 10.39, 13.493], [0.95, 5.771, 18.98], [3.272, 8.676, 13.203], [4.566, 4.508, 16.201], [2.326, 3.512, 17.234], [7.706, 3.914, 16.508], [6.374, 1.949, 15.349], [2.135, 7.673, 17.063], [8.365, 5.868, 12.243]]}, "structure_after_r2SCAN": {"cell_angstrom": [10.5, 10.5, 30.0], "elements": "O Si Si Si O O O Si O O O O O O O Si O O Si Si O O Si O O Si O O Si O Si O Si O Si O O O Si O O O O O Si Si O O O Si O O O O Si O O Si O O O O O Si O Si O Si Si Si O O O O Hf O O O Hf Hf O Hf O Hf Hf O O Hf O O O O Hf O O O O Hf Hf O O O Hf O O Hf O O O O Hf O Hf Hf O O Hf Hf Hf O O O O O O O O O Hf O O Hf Hf Hf Hf O O O O Hf O O O O O O O W O O W Tb O Tb O W Tb Tb O O O O O W O O O O O O", "tags": "00010101100101010011101101110001011110000001000010010101011110101100010112121211111222221212111212222222112122211212121121221211112122121122211111111111111111111111111111", "positions_angstrom": [[7.743, 0.365, 5.659], [9.655, 6.299, 8.278], [7.18, 1.645, 6.534], [9.258, 6.956, 11.4], [1.966, 5.513, 5.861], [2.375, 3.362, 9.749], [10.245, 7.582, 7.493], [2.022, 9.76, 10.36], [2.623, 0.769, 10.628], [6.762, 8.245, 5.465], [7.498, 1.3, 8.112], [0.35, 1.978, 11.034], [8.402, 5.485, 7.627], [6.809, 9.655, 13.034], [0.429, 5.288, 8.199], [10.431, 0.544, 11.734], [3.124, 0.401, 6.885], [3.268, 7.054, 7.623], [0.854, 7.319, 13.596], [2.663, 5.072, 12.662], [6.083, 5.303, 11.74], [9.973, 4.476, 5.908], [4.847, 6.178, 11.243], [4.809, 7.501, 12.209], [5.882, 6.712, 7.452], [0.745, 3.756, 13.968], [8.338, 8.245, 11.595], [7.086, 10.063, 10.232], [1.796, 0.036, 7.755], [5.55, 1.588, 6.335], [4.544, 6.226, 8.21], [0.442, 9.838, 10.735], [3.195, 3.532, 8.302], [9.388, 6.645, 9.824], [9.562, 0.154, 16.04], [0.692, 0.21, 16.12], [8.73, 0.655, 17.328], [1.057, 1.199, 8.65], [6.973, 10.341, 8.661], [4.412, 6.795, 5.325], [4.245, 4.676, 7.828], [9.366, 8.758, 5.473], [4.045, 2.17, 8.411], [3.456, 5.359, 11.306], [7.913, 9.271, 6.054], [8.308, 4.665, 6.23], [7.144, 5.593, 5.426], [2.264, 9.379, 8.801], [1.638, 2.416, 14.271], [2.872, 6.86, 6.046], [5.365, 10.351, 8.303], [4.919, 6.601, 9.714], [7.734, 9.245, 7.702], [1.711, 8.724, 13.946], [6.051, 6.814, 5.84], [3.661, 4.262, 13.636], [7.751, 3.126, 6.204], [7.702, 9.741, 11.721], [0.7, 0.378, 13.124], [3.364, 10.126, 16.437], [6.886, 6.162, 14.213], [1.903, 3.441, 7.29], [10.672, 7.282, 12.131], [0.908, 4.65, 6.767], [1.216, 4.364, 12.513], [7.211, 5.268, 12.905], [0.64, 10.018, 6.784], [0.274, 8.526, 6.293], [4.538, 0.976, 7.453], [1.62, 1.939, 10.014], [1.712, 7.989, 5.655], [8.843, 0.402, 11.904], [9.119, 1.168, 14.811], [2.499, 5.212, 22.561], [10.217, 1.859, 20.305], [10.472, 1.717, 22.355], [3.904, 7.03, 20.492], [2.5, 8.713, 22.564], [5.152, 1.554, 20.192], [5.23, 5.283, 20.226], [3.921, -0.119, 20.35], [10.144, 5.26, 20.137], [1.578, 4.674, 15.042], [3.965, 8.711, 23.962], [6.63, -0.032, 22.86], [7.745, 1.72, 22.562], [5.217, 5.218, 22.378], [6.63, 6.966, 22.86], [9.093, 0.154, 20.187], [5.26, -0.035, 24.334], [7.227, 3.687, 13.403], [8.075, 3.468, 24.378], [10.284, 8.75, 20.236], [5.909, 3.407, 20.656], [1.217, 3.492, 20.719], [7.742, 8.718, 22.565], [1.094, -0.111, 20.685], [3.965, 1.711, 23.962], [9.222, 1.716, 23.942], [10.514, 6.967, 24.309], [8.074, -0.031, 24.377], [10.47, 5.216, 22.355], [3.964, 5.212, 23.96], [5.217, 8.717, 22.379], [9.082, 7.021, 20.583], [1.98, 0.447, 14.602], [2.817, 6.961, 24.378], [1.068, 8.467, 18.654], [2.817, 3.462, 24.378], [5.26, 6.963, 24.335], [1.385, -0.038, 22.843], [4.19, 8.023, 14.703], [2.42, 6.844, 19.143], [1.385, 3.461, 22.84], [6.478, 0.009, 20.665], [2.817, -0.039, 24.383], [5.231, 0.767, 16.375], [9.222, 5.215, 23.942], [2.163, 3.483, 18.881], [3.601, 4.962, 19.116], [10.515, 3.463, 24.311], [1.157, 6.972, 20.708], [10.512, -0.034, 24.31], [5.26, 3.465, 24.336], [6.462, 5.418, 18.66], [5.218, 1.718, 22.379], [5.979, 1.049, 18.239], [3.758, 8.569, 18.491], [5.039, 8.714, 20.278], [6.418, 6.968, 20.735], [2.5, 1.71, 22.564], [7.708, 7.021, 19.005], [1.384, 6.963, 22.84], [9.221, 8.716, 23.942], [7.674, -0.201, 18.814], [7.744, 5.217, 22.563], [3.583, 2.072, 19.079], [9.258, 5.85, 18.381], [8.075, 6.966, 24.377], [6.63, 3.467, 22.861], [10.47, 8.716, 22.355], [0.897, 1.808, 18.724], [6.437, 8.692, 18.813], [9.166, 3.501, 20.139], [5.078, 6.914, 16.869], [9.683, 3.559, 14.071], [5.838, 9.468, 16.148], [3.909, 8.185, 16.613], [7.804, 7.103, 16.728], [10.434, 6.845, 14.764], [8.06, 2.675, 14.735], [7.215, 8.364, 14.817], [9.136, 9.16, 15.618], [6.618, 5.32, 16.46], [2.357, 6.603, 13.249], [3.179, 3.527, 15.379], [10.069, 7.366, 16.883], [2.304, 0.046, 18.806], [2.724, 8.681, 11.332], [8.979, 8.685, 18.588], [3.763, 1.753, 15.201], [3.682, 10.223, 13.358], [1.149, 5.302, 18.688], [3.469, 8.504, 13.057], [4.658, 4.184, 16.093], [2.276, 3.224, 16.9], [8.088, 3.607, 16.199], [6.559, 1.698, 15.17], [2.379, 7.292, 16.706], [8.592, 5.694, 12.178]]}, "notes_on_the_results": {"known_limit": "Where our DFT code holds a lanthanide's 4f shell in the core, it uses pslibrary's PAW files with an added f projector. That projector was set by agreement with VASP, so a repeat in VASP isn't wholly independent. "}, "run_times": ["melt and quench of 2 cells with the learned potential PET-MAD, 64 runs (170 atoms): 2,822 to 5,839 s each on 4 vCPUs (AMD EPYC, Intel Xeon).", "r²SCAN relaxation in our DFT code, 128 runs (170 atoms): 163 to 1,241 s each on 16 vCPUs (AMD EPYC, Intel Xeon).", "HSE06 single point in our DFT code, 3 runs (170 atoms): 606 to 1,069 s each on 16 vCPUs (AMD EPYC, Intel Xeon)."]}